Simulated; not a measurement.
{"formula": "AuSbSe", "space_group": "Cm", "property": "phonon spectrum", "method": {"name": "harmonic phonons by finite displacements in r²SCAN+rVV10", "program": "The DFT code for the forces and phonopy 4.13 for the interpolation, with our own scripts for the force constants and sums", "known_error": "In our tests on crystals that r²SCAN makes metals without moments, the entropy at 298 K was typically 2% from the measured one and at worst 13% too low (13 crystals), the highest optical frequency at Γ, without any longitudinal shift, typically 4% and at worst 14% (14), and the zone's boundary wasn't tested."}, "notes": ["The force constants are from frozen waves at 6 distinct wavevectors, on a superlattice that is at least 7 Å across.", "The electrons are smeared by 0.15 eV, which weakens any anomaly that comes from the Fermi surface.", "The sums over the modes are given whether or not the crystal survives to each temperature, and leave out anharmonicity, thermal expansion and the electrons' part.", "The k-points can move a metal's low modes far: in our tests a denser mesh raised one by half in one metal, and made a large imaginary one real in another.", "An instability that the Fermi surface causes between the calculated wavevectors could be missed, as could a weak one to a uniform strain.", "The Debye temperature is that of a Debye spectrum with the same mean frequency, and can lie far from the usual one, which rests on the sound waves.", "Wavevectors q are in the reciprocal axes of the conventional cell.", "The values leave out spin–orbit coupling."], "caution": "Some of these results are doubtful; see the notes after them.", "values": {"has_imaginary_modes": false, "highest_frequency_cm-1": 191, "optical_frequencies_at_gamma_cm-1": [86, 111, 133, 160, 163, 166], "frequencies_at_zone_boundary_cm-1": {"q = (1, 0, 0)": [33, 40, 65, 98, 125, 143, 164, 172, 172], "q = (1, 0, 1/2)": [41, 43, 57, 68, 108, 138, 169, 174, 191], "q = (0, 0, 1/2)": [42, 44, 58, 82, 120, 142, 166, 176, 188], "q = (1/2, 1/2, 0)": [56, 63, 79, 84, 114, 142, 168, 175, 186], "q = (1/2, 1/2, 1/2)": [58, 62, 79, 85, 113, 148, 162, 168, 176]}, "dispersion_cm-1": {"(ζ, 0, 0)": {"ζ = 0": [0, 0, 0, 86, 111, 133, 160, 163, 166], "ζ = 1/4*": [12, 13, 29, 87, 113, 134, 162, 164, 166], "ζ = 1/2*": [24, 27, 50, 91, 118, 138, 164, 167, 168], "ζ = 3/4*": [31, 36, 61, 96, 123, 141, 164, 170, 171], "ζ = 1": [33, 40, 65, 98, 125, 143, 164, 172, 172]}, "(0, ζ, 0)": {"ζ = 0": [0, 0, 0, 86, 111, 133, 160, 163, 166], "ζ = 1/4*": [5, 41, 59, 81, 128, 135, 165, 166, 171], "ζ = 1/2*": [50, 69, 80, 83, 115, 142, 168, 180, 181], "ζ = 3/4*": [50, 65, 65, 86, 133, 142, 168, 172, 176], "ζ = 1": [33, 40, 65, 98, 125, 143, 164, 172, 172]}, "(0, 0, ζ)": {"ζ = 0": [0, 0, 0, 86, 111, 133, 160, 163, 166], "ζ = 1/8*": [10, 18, 29, 83, 112, 134, 163, 165, 168], "ζ = 1/4*": [23, 32, 52, 78, 116, 138, 165, 169, 176], "ζ = 3/8*": [35, 41, 61, 78, 118, 141, 166, 174, 185], "ζ = 1/2": [42, 44, 58, 82, 120, 142, 166, 176, 188]}}, "density_of_states": {"bin_width_cm-1": 10, "percent_of_modes": [0, 1, 2, 4, 6, 7, 8, 10, 6, 0, 0, 4, 6, 5, 7, 0, 15, 16, 3, 0]}, "mean_frequency_cm-1": 113, "mean_frequency_by_element_cm-1": {"Au": 91, "Sb": 115, "Se": 134}, "debye_temperature_of_the_mean_frequency_K": 217, "widest_gap_cm-1": 12, "branch_groups": [{"branches": 4, "range_cm-1": [0, 98], "kinetic_energy_percent": {"Au": 53, "Sb": 31, "Se": 17}}, {"branches": 2, "range_cm-1": [108, 148], "kinetic_energy_percent": {"Se": 52, "Sb": 44}}, {"branches": 3, "range_cm-1": [160, 191], "kinetic_energy_percent": {"Se": 43, "Sb": 30, "Au": 27}}], "zero_point_energy_meV_per_atom": 21.0, "vibrational_free_energy_meV_per_atom": {"50 K": 19, "100 K": 12, "200 K": -16, "298 K": -56, "600 K": -224, "1000 K": -506}, "vibrational_entropy_J_per_K_mol_atoms": {"50 K": 8.2, "100 K": 19.3, "200 K": 34.4, "298 K": 44.0, "600 K": 61.1, "1000 K": 73.8}, "isochoric_heat_capacity_J_per_K_mol_atoms": {"50 K": 12.0, "100 K": 19.6, "200 K": 23.4, "298 K": 24.2, "600 K": 24.8, "1000 K": 24.9}, "isochoric_specific_heat_at_298_K_J_per_g_K": 0.183, "mean_on_site_force_constant_N_per_m": {"Au": 126, "Sb": 112, "Se": 92}, "rms_displacement_along_one_axis_at_298_K_Å": null, "rms_displacement_along_one_axis_at_0_K_Å": null, "rms_displacement_by_axis_at_298_K_Å": null}, "structure": {"cell": {"a": 7.718, "b": 3.954, "c": 4.793, "beta": 91.77}, "sites": [["Au", "2a", 0, 0, 0], ["Sb", "2a", 0.3626, 0, 0.3007], ["Se", "2a", 0.6118, 0, 0.6946]], "relaxed_in": "r²SCAN+rVV10", "starting_structure": "a calculated one from the Alexandria database"}, "ground_state": {"method": "r²SCAN+rVV10", "program": "dft", "energy_above_hull_meV_per_atom": 38, "magnetic_order": "none"}, "notes_on_the_results": {"notes": ["No mode is imaginary at the wavevectors that were calculated. Between them the interpolation dips to 18i cm⁻¹ in a few modes, which is probably its own error. Calculated directly at q = (2/5, 0, −1/5), where it gave 17i, the lowest mode is 25 cm⁻¹.", "The zone's boundary is listed only where a wave doubles the cell. The softest mode there has 54% of its kinetic energy on Au, 32% on Sb and 14% on Se, and moves the atoms mostly along b.", "The displacements are unsettled and may be far off, and the sums at 50 to 200 K are less sure than the rest, since they rest on the longest waves, which the interpolation makes too soft.", "The dispersion's lines are in the reciprocal axes of the conventional cell, and run from Γ up to the wave that doubles the primitive cell. A point with * is interpolated, which is least sure for the lowest branches, and can make a real mode imaginary. On a superlattice under 10 Å across, a low mode with * can be off by half or more, as one was in our test of HfVGe. Here the interpolation may well make the lowest modes too soft.", "The remaining notes are on the crystal's structure and ground state.", "Another structure of this formula, one built by analogy with a form of AuSbTe, in space group C2/c, lies 37 meV per atom below the crystal."]}, "run_times": {"this_property": ["r²SCAN+rVV10 single point (3 atoms, 1,920 k-points): 74 s on 4 vCPUs (Intel Xeon).", "r²SCAN+rVV10 single point, 55 runs: from 8 s (3 atoms, 1,920 k-points) to 2.9 min (15 atoms, 432 k-points) on 16 vCPUs, summing to 31 min.", "phonopy, phonon spectrum and thermal properties from given force constants (3 atoms): 2 s on 4 vCPUs (AMD EPYC).", "phonopy, phonon density of states from given force constants (3 atoms): 2 s on 4 vCPUs (AMD EPYC).", "phonopy, phonon dispersion from given force constants (3 atoms): 2 s on 4 vCPUs (AMD EPYC).", "Together these used 8.3 vCPU-hours."]}}